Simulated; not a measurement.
{"formula": "Ca2Ir3Sn5", "space_group": "Cmc2_1", "property": "electric field gradients and quadrupole couplings", "method": {"name": "r²SCAN", "program": "dft", "known_error": "These runs use's own PAW data, which differ from the ground state's."}, "notes": ["The gradients are for atoms at rest. Vzz is the tensor's principal value of largest size. A coupling is the size of eQVzz/h, for the isotope's tabulated quadrupole moment Q (Stone, IAEA, INDC(NDS)-0833, 2021). A site's number counts its element's sites in the structure's order.", "Spin–orbit coupling is left out, which can move the gradients at and beside Ir and Sn. In our tests it moved some heavy elements' by next to nothing, and Bi's in Bi₂Se₃ by over half."], "caution": "Some of these results are doubtful; see the notes after them.", "structure": {"cell": {"a": 4.438, "b": 26.488, "c": 7.245}, "sites": [["Ca", "4a", 0, 0.0218, 0], ["Ca", "4a", 0, 0.3261, 0.03], ["Ir", "4a", 0, 0.1056, 0.7474], ["Ir", "4a", 0, 0.2762, 0.5343], ["Ir", "4a", 0, 0.4492, 0.7848], ["Sn", "4a", 0, 0.0982, 0.3729], ["Sn", "4a", 0, 0.2054, 0.8208], ["Sn", "4a", 0, 0.2092, 0.2458], ["Sn", "4a", 0, 0.379, 0.4965], ["Sn", "4a", 0, 0.4521, 0.1664]], "relaxed_in": "r²SCAN", "starting_structure": "a calculated one from the Alexandria database"}, "values": {"sites": {"Ca1": {"Vzz_1e21_V_per_m2": -0.94, "asymmetry": 0.89, "isotope": "43Ca", "quadrupole_coupling_size_MHz": 0.926, "highest_NQR_line_MHz": 0.182}, "Ca2": {"Vzz_1e21_V_per_m2": 1.86, "asymmetry": 0.4, "isotope": "43Ca", "quadrupole_coupling_size_MHz": 1.84, "highest_NQR_line_MHz": 0.387}, "Ir1": {"Vzz_1e21_V_per_m2": 10.2, "asymmetry": 0.33, "Vzz_axis": "towards a neighbouring Sn", "isotope": "191Ir", "quadrupole_coupling_size_MHz": 200, "highest_NQR_line_MHz": 102}, "Ir2": {"Vzz_1e21_V_per_m2": 4.79, "asymmetry": 0.55, "Vzz_axis": "towards a neighbouring Sn", "isotope": "191Ir", "quadrupole_coupling_size_MHz": 94.6, "highest_NQR_line_MHz": 49.6}, "Ir3": {"Vzz_1e21_V_per_m2": -10.2, "asymmetry": 0.63, "Vzz_axis": "at 63° to its shortest bond (to Sn)", "isotope": "191Ir", "quadrupole_coupling_size_MHz": 202, "highest_NQR_line_MHz": 107}, "Sn1": {"Vzz_1e21_V_per_m2": 16.1, "asymmetry": 0.05}, "Sn2": {"Vzz_1e21_V_per_m2": 5.5, "asymmetry": 0.32}, "Sn3": {"Vzz_1e21_V_per_m2": 10.2, "asymmetry": 0.33}, "Sn4": {"Vzz_1e21_V_per_m2": -12.2, "asymmetry": 0.34}, "Sn5": {"Vzz_1e21_V_per_m2": 8.49, "asymmetry": 0.07}}}, "ground_state": {"method": "r²SCAN", "program": "dft", "energy_above_hull_meV_per_atom": 35, "magnetic_order": "none"}, "notes_on_the_results": {"notes": ["By Löwdin's projections in the DFT code, Ir1's d orbitals hold 8.25 electrons, and dxy + dx²−y² − (dxz + dyz)/2 − dz² is 0.00, with z along the axis of Vzz; Ir2's d orbitals hold 8.23 electrons, and dxy + dx²−y² − (dxz + dyz)/2 − dz² is −0.01, with z along the axis of Vzz; Ir3's d orbitals hold 8.28 electrons, and dxy + dx²−y² − (dxz + dyz)/2 − dz² is +0.01, with z along the axis of Vzz. These counts move charge from anions to cations, so they compare only between sites with like neighbours, and to about 0.03 electron. A positive imbalance makes Vzz more positive, but uneven p orbitals, which aren't counted, often outweigh it.", "The gradient at Ir1, Ir2 and Ir3 is less sure than the known error says.", "At Ca1, Ca2, Sn1, Sn2, Sn3, Sn4 and Sn5, a coarser mesh of k-points may change the gradient by up to a quarter, or by 0.04 × 10²¹ V/m² where it is small.", "Where the asymmetry is near 1, Vzz's sign and axis say little."]}, "run_times": {"this_property": ["r²SCAN single point with electric field gradients (20 atoms, 450 k-points): 6.3 min on 4 vCPUs (Intel Xeon).", "r²SCAN single point with electric field gradients on a coarser k-mesh as a check (20 atoms, 288 k-points): 6.0 min on 4 vCPUs (Intel Xeon).", "r²SCAN single point (20 atoms, 288 k-points): 81 s on 16 vCPUs (Intel Xeon).", "Together these used 71 vCPU-minutes."]}}